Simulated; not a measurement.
{"formula": "AuSn4", "space_group": "Ccce", "property": "dilute substitutional solute", "of": {"solute": "Ag"}, "method": {"name": "r²SCAN supercell, relaxed in a fixed cell and corrected for its strain", "program": "dft", "known_error": "In pure non-magnetic metals, plain r²SCAN missed 22 measured heats of solution by 0.13 eV on average and up to 0.5, 32 changes of volume by 0.6 Å³ and up to 3.8, with transition metals' the worst, and 18 bindings with a vacancy by 0.07 eV and up to 0.2, and all three heats at saturation were 0.3 to 0.7 eV too high; no compound was checked."}, "notes": ["One atom of Ag took the place of one of Sn or Au in a supercell of 60 atoms that repeats every 11.9 Å, and the atoms were relaxed in the fixed cell. Each of two unlike sites was calculated.", "The values leave out spin–orbit coupling.", "The remaining notes are on the crystal's structure and ground state.", "r²SCAN puts grey tin, the reference for Sn, about 0.1 eV per atom too far below white tin, the metal (against the real difference in Mehl et al., arXiv:2010.07168). So a metal's formation energy can be about 0.1 eV too high for each Sn atom, as our fit to measured intermetallics also finds, with a wide scatter. That changes its energy above the hull only where elemental Sn is a competing phase."], "structure": {"origin_choice": 2, "cell": {"a": 6.577, "b": 11.854, "c": 6.538}, "sites": [["Au", "4a", 0, 0.25, 0.25], ["Sn", "16i", 0.1647, 0.1194, 0.5852]], "relaxed_in": "r²SCAN", "starting_structure": "a calculated one from the Materials Project"}, "values": {"replaces": "Sn", "heat_of_solution_from_its_element_eV": 0.07, "chemical_potential_of_the_replaced_atom_for_that_heat_from_its_element_eV": 0.0, "heat_of_solution_at_saturation_eV": 0.07, "change_of_volume_Å3_per_solute_atom": -8.4}, "ground_state": {"method": "r²SCAN", "program": "dft", "energy_above_hull_meV_per_atom": 85, "magnetic_order": "none"}, "notes_on_the_results": {"notes": ["Its heat of solution on Sn is 0.07 eV, counted from fcc Ag (space group Fm-3m). By these energies the host lies above a mixture of other phases, and so can't grow in equilibrium. The conditions that those would set stand in for its growth, with a chemical potential, counted from the element at 0 K, of 0.00 eV for Sn. The heat would be 0.31 eV on Au. None of the compounds of Ag that were calculated would form first in that growth, so the heat at saturation is the same. The higher the heat at saturation, the less dissolves. The host lies 85 meV per atom above its competing phases of other formulas, and is taken as level with them for the chemical potentials, which is a convention: setting them by the host and some of those phases could move a heat by many times that much.", "With the Ag on Sn, relaxing moves the nearest atoms: 2 Au by 0.12 Å outwards on average; 6 Sn by 0.13 Å inwards on average. The Ag ends 0.05 Å off the site, and as nearest neighbours has 7 Sn at 2.91 to 3.37 Å and 2 Au at 2.99 Å. By the cell's stress and the host's bulk modulus, each atom of Ag would shrink the crystal by 8.4 Å³, or 33% of a mean atom's volume. The Ag has next to no moment.", "On Au the Ag would change the volume by +1.4 Å³, and has 8 Sn at 2.91 Å.", "No site between the atoms was calculated. Each cell was relaxed again after the Ag had been pushed 0.3 Å off its place, so that no symmetry could hold it. That gained no more than 0.02 eV. A lower form may still have been missed. Zero-point motion and the entropy of vibrations are left out."]}, "run_times": {"this_property": ["Choice of a supercell: 2 s on 16 vCPUs (AMD EPYC).", "r²SCAN single point, 7 runs: from 15 s (10 atoms, 750 k-points) to 7.2 min (60 atoms, 5×5×5 k-mesh) on 16 vCPUs (AMD EPYC), summing to 15 min.", "r²SCAN relaxation in a fixed cell, 6 runs (60 atoms, 16 k-points): from 57 s (3 steps) to 2.6 min (5 steps) on 16 vCPUs (AMD EPYC), summing to 11 min.", "Together these used 7.1 vCPU-hours.", "Its runs, timed or not, include those on the perfect crystal, but not any shared ones behind its elements' energies and its competing phases."]}}